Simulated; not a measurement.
{"molecule": "ZrF3(OH)", "what": "The cross section and rate for the ionisation of trifluoro(hydroxo)zirconium by electrons, with its polarisability, in the gas", "formula": "HF3OZr", "ligands": {"OH": "hydroxo"}, "about": "Each species is calculated as one molecule in vacuum, in its lowest form found. Molecules are chosen to fill series, and some have never been made.", "series": ["The ions of MF3(OH), in the gas", "The ions of ZrF3X, in the gas", "The ions of ZrFₙ(OH), in the gas", "The ions of ZrF₄₋ₙ(OH)ₙ, in the gas"], "method": {"structure": "The lowest form found of the neutral, a singlet, from starts that the learned potential OrbMol-v2 proposed. It was relaxed in ωB97X-D3(BJ), in PySCF.", "cross_section": "The binary-encounter-Bethe (BEB) model of Kim and Rudd (Phys. Rev. A 50, 3954), a formula with no fitted constant, on the binding and kinetic energies of Hartree–Fock orbitals from PySCF 2.15.1. Those are in def2-TZVP. The level with the largest share (99%) of the orbital that ωB97X-D3(BJ)'s ion lacks is moved to ωB97M-V's vertical ionisation energy, as is any that lies above that, and the others keep Hartree–Fock's energies, which are often too deep. The rates depend strongly on those levels, so they're rougher than the peak. It's the total over all the ions that a collision gives, but leaves out excitation followed by autoionisation. Orbitals of like energies are listed together. Atoms beyond Ne have that basis uncontracted, and SBKJC core potentials, after Huo and Kim (Chem. Phys. Lett. 319, 576). Ionisation from those cores is left out.", "on_G₀W₀'s_levels": "The same sum, on ωB97X-D3(BJ)'s orbitals in that basis, with their binding energies from PySCF's G₀W₀ (density-fitted, by analytic continuation), and with no level moved. Each estimates a band of the photoelectron spectrum, without spin–orbit coupling, though beyond about 20 eV a real band often breaks up into satellites. Levels that DFT puts deeper than 40 eV only keep DFT's energies, and are marked so. A level's make-up is Löwdin's, in the free atoms' orbitals.", "dipole_and_polarisability": "ωB97M-V without its VV10 term, in PySCF, with all electrons in x2c-TZVPPall and diffuse functions. The polarisability is the electronic part alone, from the dipole in small static fields."}, "checks_against_measurements": ["On 1 measured peak cross section of a transition metal's compound, BEB on Hartree–Fock's levels is off by 0.30 Å² (2.0%), but that is too few to judge. BEB on G₀W₀'s levels is off by 9.7%.", "The rates, and the cross sections away from the peak, aren't checked.", "On 23 measured first photoelectron bands of transition metals' compounds (mostly closed shells), G₀W₀ is off by a mean of 0.25 eV (2.6%) and at most 0.7 eV, which passes the limit of 5% that was set beforehand. Their deeper levels aren't checked.", "On 16 measured polarisabilities (of hydrides, halides, three metallocenes and OsO4), ωB97M-V is off by a mean of 0.31 Å³ (3.6%), which passes the limit of 6% that was set beforehand, as do its trends. It had no case like this one, so this counts as unchecked."], "vertical_ionisation_energy_eV": {"ωB97M-V": 12.89, "PBE0-D3(BJ)": 12.68, "r²SCAN-D4": 12.39, "B2GP-PLYP-D3(BJ)": 12.93, "CCSD(T)": 12.99}, "Hartree–Fock_orbitals_[binding_eV,kinetic_eV,electrons]": [[14.7, 59.1, 4, "moved to the ionisation energy"], [17.1, 82.8, 8], [17.8, 78.2, 6], [18.3, 79.1, 4], [19.7, 56.0, 2], [35.7, 74.0, 2], [40.0, 88.4, 4], [41.4, 96.3, 2], [44.7, 52.0, 2], [45.5, 60.3, 4], [71.0, 27.8, 2], [560.0, 794.4, 2], [714.9, 1013.4, 6]], "BEB_cross_section_Å²": {"15 eV": 0.21, "20 eV": 1.12, "30 eV": 3.54, "50 eV": 6.12, "70 eV": 7.31, "100 eV": 7.89, "200 eV": 7.27, "500 eV": 4.8, "1000 eV": 3.05}, "its_peak": {"eV": 114, "Å²": 7.93}, "BEB_rate_coefficient_for_Maxwellian_electrons_m³_per_s": {"kT = 2 eV": {"value": 3.1e-17, "with_the_methods'_highest_and_lowest_ionisation_energies": [2.9e-17, 4e-17]}, "kT = 3 eV": {"value": 4.3e-16, "with_the_methods'_highest_and_lowest_ionisation_energies": [4.1e-16, 5e-16]}, "kT = 5 eV": {"value": 4.4e-15, "with_the_methods'_highest_and_lowest_ionisation_energies": [4.3e-15, 4.8e-15]}, "kT = 10 eV": {"value": 3.3e-14, "with_the_methods'_highest_and_lowest_ionisation_energies": [3.3e-14, 3.5e-14]}}, "on_G₀W₀'s_levels": {"G₀W₀_levels_[binding_eV,kinetic_eV,electrons,make-up]": [[13.1, 62.2, 4, "85% O 2p"], [14.8, 84.5, 8, "98% F 2p"], [15.6, 77.1, 6, "83% F 2p"], [16.0, 78.6, 4, "83% F 2p"], [18.0, 57.3, 2, "66% O 2p"], [31.1, 75.3, 2, "71% O 2s"], [35.4, 103.2, 6, "80% F 2s"], [39.8, 43.3, 2, "87% Zr 4p"], [40.3, 47.7, 4, "80% Zr 4p"], [62.4, 27.8, 2, "97% Zr 4s", "DFT's"], [523.5, 793.8, 2, "100% O 1s", "DFT's"], [673.3, 1012.9, 6, "100% F 1s", "DFT's"]], "BEB_cross_section_Å²": {"15 eV": 0.199, "20 eV": 1.82, "30 eV": 4.59, "50 eV": 7.52, "70 eV": 8.78, "100 eV": 9.33, "200 eV": 8.43, "500 eV": 5.5, "1000 eV": 3.48}, "its_peak": {"eV": 108, "Å²": 9.34}, "BEB_rate_coefficient_for_Maxwellian_electrons_m³_per_s": {"kT = 2 eV": 4.3e-17, "kT = 3 eV": 6.2e-16, "kT = 5 eV": 6.2e-15, "kT = 10 eV": 4.4e-14}, "agreement": "Its first level, at 13.06 eV, is 1% above ωB97M-V's vertical ionisation energy. Its peak is 18% above that on Hartree–Fock's levels, and its rate at kT = 3 eV is 47% above theirs."}, "in_ωB97M-V": {"dipole_moment_D": 2.66, "mean_polarisability_Å³": 5.96}, "atoms_in_ωB97X-D3(BJ)_Å": "Zr 0.000 0.000 0.000; F 0.241 -1.178 -1.483; F 0.093 1.802 -0.625; F -1.722 -0.310 0.766; O 1.354 -0.305 1.304; H 2.030 -0.452 1.960", "run_times": ["ωB97X-D3(BJ) relaxations of a neutral species, with its vibrations, and its single points in four functionals and with spin–orbit coupling, and its ions at that structure, its Hartree–Fock orbitals and its dipole in small fields, in PySCF (6 atoms): 454 s on 4 vCPUs (AMD EPYC).", "ωB97X-D3(BJ) single points of a neutral and its cation, with the neutral's Hartree–Fock orbitals and G0W0 levels, in PySCF (6 atoms): 41 s on 4 vCPUs (Intel Xeon)."]}